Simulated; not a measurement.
{"material": "Na on AlN(10-10)", "family": "contacts to nitride semiconductors", "design": {"semiconductor": "AlN", "face": "(10-10)", "contact": "Na"}, "name": "Na on AlN(10-10)", "semiconductor": "AlN", "semiconductor_face": "(10-10)", "contact": "Na", "contact_structure": "bcc", "contact_space_group": "Im-3m", "spin": "none, so any magnetic order is left out", "terminating_element": null, "segregated_element": null, "method": "Periodic cells of alternating semiconductor and contact, each with two interfaces and its own orientation of the contact, which takes the strain. The learned potential PET-MAD chose each cell's endings and arrangement. Our DFT code then relaxed all but the semiconductor's middle in r²SCAN (PAW, 480 eV). A barrier joins r²SCAN's Fermi level to the bulk's HSE06 band edges through the electrostatic potential in that middle, with spin–orbit coupling in the valence edge. It and the interface energy are means of the cell's two interfaces. The interface energy is against the bulk semiconductor and the strained contact, whose strain energy is the learned potential's, at the chemical potentials given, which are in the middle of any range that is left free, and against the pure element for any added atoms. That with no reservoir has each cell at the potentials that favour it least, of those that the two crystals allow. A relaxation has settled once its forces are under 0.12 eV/Å and the next step promises under 0.03 eV, or once they are under 0.35 eV/Å and two steps have gained under 0.03 eV.", "check_against_measurements": {"summary": "This method failed its comparison with measurements on such contacts. Against published electron barriers of 13 contacts on GaN and AlN, it was 1.16 eV off (root mean square), though studies of n-type and p-type layers differ by more than that among themselves. Within one study, the difference between two contacts was 1.00 eV off, which is worse than the 0.42 eV of predicting none. AlGaN₂, BN, most compounds and interface energies are unchecked. That comparison came before the search was made to favour stoichiometric faces, and a rerun of most of its cases was still worse than predicting none. The calculated gaps of GaN and AlN are 3.15 and 5.61 eV, against a measured 3.43 (Liu et al., MRS Proceedings) and 6.02 (Physical Review B 82, 075208, 2010). So these values are this method's, and aren't known to be a real contact's.", "properties": {}}, "notes": ["every interface is clean and at 0 K; the search lets the outer 3 to 4 Å of each crystal mix, which for a reactive metal can take up most or all of the contact, as that may be only 11 Å thick", "the search is short and can miss the lowest arrangement, and the barriers have no image lowering or band bending", "the k-mesh is shifted to leave out the zone's centre, so states at a band's very edge aren't sampled; a negative barrier means that the Fermi level lies in the band, and its size is rough", "VASP supplied the band edges' small steps from the k-mesh to the true extrema, and the spin–orbit shift", "in choosing the cells, any more or less N than a stoichiometric face has was priced at whichever end of the semiconductor's range of chemical potentials favours it least"], "caution": "Some of these results are doubtful; see the notes after them.", "electron_barrier_eV": 2.31, "hole_barrier_eV": 3.3, "hse06_band_gap_eV": 5.61, "interface_energy_J_per_m2": 1.77, "interface_energy_with_no_reservoir_J_per_m2": 1.77, "values_are": "means over the cells", "cells_without_a_result": 0, "barrier_standard_error_eV": 0.19, "barrier_standard_error_is": "from the 0.27 eV by which such a contact's cells usually scatter", "chemical_potentials_against_the_elements_eV": {"Al": -1.63, "N": -1.63, "Na": 0.0}, "cells": [{"contact_face": "(211)", "contact_strains_percent": [0.6, -6.3], "area_angstrom2": 61.8, "formula": "Al72N72Na28", "electron_barrier_eV": 2.36, "hole_barrier_eV": 3.24, "interface_energy_J_per_m2": 1.76, "k_mesh": [4, 4, 1], "largest_force_eV_per_angstrom": 0.062, "relaxation_settled": true, "thickest_mixed_layer_angstrom": 0.0, "contact_atoms": 28, "contact_atoms_over_3.6_angstrom_from_the_semiconductors": 20, "structure_from_the_learned_potential": {"lattice_angstrom": [[3.106, 4.974, 0.0], [-9.318, 4.974, 0.0], [-2.954, 1.245, 40.972]], "species": ["Na", "Na", "Na", "Na", "Na", "Na", "Na", "Na", "N", "N", "N", "N", "Al", "Al", "Al", "Al", "N", "N", "N", "Al", "Al", "N", "Al", "Al", "N", "N", "N", "Al", "Al", "N", "Al", "Al", "N", "N", "N", "N", "Al", "Al", "Al", "Al", "Al", "N", "Al", "N", "Al", "N", "Al", "N", "Al", "N", "Al", "N", "Al", "N", "Al", "N", "Al", "N", "Al", "N", "Al", "N", "Al", "N", "Al", "N", "Al", "N", "Al", "N", "Al", "N", "Al", "N", "Al", "N", "Al", "N", "Al", "N", "Al", "N", "Al", "N", "Al", "N", "Al", "N", "Al", "N", "Al", "N", "Al", "N", "Al", "N", "Al", "N", "Al", "N", "Al", "N", "Al", "N", "Al", "N", "Al", "N", "Al", "N", "Al", "N", "Al", "N", "Al", "N", "Al", "N", "Al", "N", "Al", "Al", "Al", "Al", "N", "N", "N", "N", "Al", "Al", "Al", "N", "Al", "N", "N", "N", "Al", "N", "Al", "Al", "N", "Al", "N", "N", "Al", "Al", "Al", "Al", "N", "N", "N", "N", "Na", "Na", "Na", "Na", "Na", "Na", "Na", "Na", "Na", "Na", "Na", "Na", "Na", "Na", "Na", "Na", "Na", "Na", "Na", "Na"], "cartesian_positions_angstrom": [[0.127, 2.289, -17.216], [-2.944, 4.042, -16.34], [-6.088, 5.33, -15.127], [0.227, 5.375, -15.123], [-4.652, 7.776, -13.157], [-4.674, 2.627, -13.144], [-1.551, 2.867, -13.142], [-7.786, 7.601, -13.15], [-3.108, 8.023, -11.24], [-6.215, 8.049, -11.24], [-3.107, 3.079, -11.235], [-0.001, 3.055, -11.239], [-6.21, 4.892, -11.201], [0.004, 4.898, -11.198], [-6.217, 9.833, -10.963], [-3.11, 4.863, -10.959], [-7.748, 5.568, -10.344], [-4.68, 5.567, -10.338], [-1.534, 5.57, -10.341], [-4.656, 7.471, -10.336], [-1.559, 7.476, -10.33], [1.534, 5.569, -10.336], [-1.547, 2.499, -10.334], [-7.771, 7.474, -10.333], [-4.661, 8.053, -8.534], [-4.66, 3.08, -8.53], [-1.554, 3.08, -8.532], [-7.753, 4.971, -8.484], [-4.674, 4.972, -8.482], [1.552, 3.08, -8.533], [-1.54, 4.972, -8.483], [1.539, 4.972, -8.481], [-3.107, 5.57, -7.64], [-6.214, 5.578, -7.622], [-0.001, 0.597, -7.639], [-0.001, 5.579, -7.622], [-3.108, 7.47, -7.62], [-3.106, 2.504, -7.617], [-6.213, 7.477, -7.618], [-0.001, 2.497, -7.621], [-3.106, 4.986, -5.814], [-3.106, 3.09, -5.839], [0.0, 4.984, -5.809], [-0.0, 3.086, -5.841], [-6.212, 4.984, -5.809], [-3.106, 8.06, -5.842], [0.0, 0.012, -5.814], [-6.212, 8.063, -5.839], [-4.659, 2.501, -4.931], [-1.553, 5.576, -4.931], [-1.553, 2.501, -4.931], [1.553, 5.576, -4.931], [-4.659, 7.475, -4.931], [-4.659, 5.576, -4.931], [1.553, 2.501, -4.931], [-7.765, 5.576, -4.931], [-1.553, 4.988, -3.138], [-1.553, 3.089, -3.138], [1.553, 4.988, -3.138], [1.553, 3.089, -3.138], [-4.659, 4.988, -3.138], [-4.659, 3.089, -3.138], [-7.765, 4.988, -3.138], [-4.659, 8.062, -3.138], [-3.106, 2.501, -2.242], [0.0, 5.576, -2.242], [0.0, 2.501, -2.242], [0.0, 0.602, -2.242], [-3.106, 7.475, -2.242], [-3.106, 5.576, -2.242], [-6.212, 7.475, -2.242], [-6.212, 5.576, -2.242], [0.0, 4.988, -0.448], [0.0, 3.089, -0.448], [0.0, 0.014, -0.448], [-6.212, 8.062, -0.448], [-3.106, 4.988, -0.448], [-3.106, 3.089, -0.448], [-6.212, 4.988, -0.448], [-3.106, 8.062, -0.448], [-1.553, 2.501, 0.448], [1.553, 5.576, 0.448], [1.553, 2.501, 0.448], [-7.765, 5.576, 0.448], [-4.659, 2.501, 0.448], [-1.553, 5.576, 0.448], [-4.659, 7.475, 0.448], [-4.659, 5.576, 0.448], [1.553, 4.988, 2.242], [1.553, 3.089, 2.242], [-7.765, 4.988, 2.242], [-4.659, 8.062, 2.242], [-1.553, 4.988, 2.242], [-1.553, 3.089, 2.242], [-4.659, 4.988, 2.242], [-4.659, 3.089, 2.242], [0.0, 2.501, 3.138], [0.0, 0.602, 3.138], [-6.212, 7.475, 3.138], [-6.212, 5.576, 3.138], [-3.106, 2.501, 3.138], [0.0, 5.576, 3.138], [-3.106, 7.475, 3.138], [-3.106, 5.576, 3.138], [0.0, 0.014, 4.931], [-6.212, 8.062, 4.931], [-6.212, 4.988, 4.931], [-3.106, 8.062, 4.931], [0.0, 4.988, 4.931], [0.0, 3.089, 4.931], [-3.106, 4.988, 4.931], [-3.106, 3.089, 4.931], [1.554, 2.498, 5.811], [-7.764, 5.575, 5.841], [-4.66, 7.472, 5.812], [-4.66, 5.576, 5.84], [-1.554, 2.499, 5.813], [1.552, 5.576, 5.84], [-4.658, 2.498, 5.81], [-1.553, 5.574, 5.841], [1.552, 4.988, 7.619], [-7.762, 4.985, 7.62], [-1.549, 4.984, 7.619], [-4.661, 4.987, 7.618], [1.558, 3.088, 7.627], [-1.554, 3.085, 7.634], [-4.655, 3.088, 7.626], [-4.66, 8.058, 7.633], [-3.099, 7.46, 8.476], [0.007, 2.488, 8.477], [-6.216, 7.456, 8.489], [0.001, 0.596, 8.524], [-3.11, 2.482, 8.489], [0.0, 5.566, 8.539], [-3.105, 5.568, 8.523], [-6.211, 5.565, 8.539], [-6.204, 9.973, 10.32], [0.009, 3.085, 10.323], [0.001, 4.987, 10.352], [-3.1, 5.0, 10.319], [-3.098, 8.055, 10.322], [-6.213, 4.984, 10.352], [-6.218, 8.062, 10.359], [-3.112, 3.088, 10.359], [-4.642, 7.362, 11.04], [-1.537, 2.39, 11.039], [-1.571, 7.374, 11.132], [-7.782, 7.375, 11.133], [1.56, 5.56, 11.242], [-7.765, 5.549, 11.247], [-1.554, 5.549, 11.245], [-4.654, 5.556, 11.242], [-6.203, 9.712, 13.045], [0.026, 5.643, 13.24], [-3.1, 4.742, 13.044], [-6.185, 5.643, 13.239], [0.291, 2.613, 14.835], [-2.828, 7.587, 14.829], [-5.86, 8.929, 16.406], [0.37, 5.577, 17.256], [-5.842, 5.575, 17.278], [-8.969, 7.165, 18.594], [-2.756, 3.958, 16.405], [-5.857, 8.739, 19.951], [0.356, 5.396, 20.957], [-2.737, 7.167, 18.599], [-8.986, 6.993, 22.241], [-2.755, 3.786, 19.975], [-5.882, 5.375, 21.018], [-9.009, 10.107, 24.525], [-2.771, 6.95, 22.254], [-5.854, 8.567, 23.668]]}, "structure_relaxed_in_r2scan": {"lattice_angstrom": [[3.106, 4.974, 0.0], [-9.318, 4.974, 0.0], [-2.915, 1.195, 40.797]], "species": ["Na", "Na", "Na", "Na", "Na", "Na", "Na", "Na", "N", "N", "N", "N", "Al", "Al", "Al", "Al", "N", "N", "N", "Al", "Al", "N", "Al", "Al", "N", "N", "N", "Al", "Al", "N", "Al", "Al", "N", "N", "N", "N", "Al", "Al", "Al", "Al", "Al", "N", "Al", "N", "Al", "N", "Al", "N", "Al", "N", "Al", "N", "Al", "N", "Al", "N", "Al", "N", "Al", "N", "Al", "N", "Al", "N", "Al", "N", "Al", "N", "Al", "N", "Al", "N", "Al", "N", "Al", "N", "Al", "N", "Al", "N", "Al", "N", "Al", "N", "Al", "N", "Al", "N", "Al", "N", "Al", "N", "Al", "N", "Al", "N", "Al", "N", "Al", "N", "Al", "N", "Al", "N", "Al", "N", "Al", "N", "Al", "N", "Al", "N", "Al", "N", "Al", "N", "Al", "N", "Al", "N", "Al", "Al", "Al", "Al", "N", "N", "N", "N", "Al", "Al", "Al", "N", "Al", "N", "N", "N", "Al", "N", "Al", "Al", "N", "Al", "N", "N", "Al", "Al", "Al", "Al", "N", "N", "N", "N", "Na", "Na", "Na", "Na", "Na", "Na", "Na", "Na", "Na", "Na", "Na", "Na", "Na", "Na", "Na", "Na", "Na", "Na", "Na", "Na"], "cartesian_positions_angstrom": [[0.121, 2.332, -17.164], [-2.964, 4.038, -16.297], [-6.077, 5.357, -15.06], [0.207, 5.382, -15.062], [-4.649, 7.797, -13.155], [-4.671, 2.659, -13.156], [-1.54, 2.862, -13.156], [-7.78, 7.637, -13.154], [-3.106, 8.05, -11.206], [-6.212, 8.081, -11.195], [-3.106, 3.109, -11.194], [0.0, 3.078, -11.205], [-6.209, 4.926, -11.23], [0.004, 4.928, -11.228], [-6.214, 9.887, -11.059], [-3.109, 4.914, -11.058], [-7.752, 5.587, -10.333], [-4.673, 5.585, -10.328], [-1.54, 5.587, -10.332], [-4.655, 7.489, -10.333], [-1.557, 7.493, -10.331], [1.541, 5.586, -10.328], [-1.548, 2.516, -10.334], [-7.769, 7.492, -10.331], [-4.658, 8.059, -8.51], [-4.66, 3.086, -8.509], [-1.552, 3.086, -8.51], [-7.754, 4.978, -8.513], [-4.67, 4.978, -8.51], [1.552, 3.086, -8.509], [-1.542, 4.978, -8.513], [1.543, 4.978, -8.51], [-3.106, 5.57, -7.634], [-6.212, 5.576, -7.622], [0.001, 0.596, -7.634], [-0.0, 5.576, -7.621], [-3.106, 7.471, -7.626], [-3.106, 2.504, -7.624], [-6.212, 7.478, -7.624], [-0.0, 2.498, -7.626], [-3.106, 4.986, -5.83], [-3.106, 3.089, -5.826], [-0.0, 4.985, -5.825], [-0.0, 3.087, -5.827], [-6.212, 4.985, -5.825], [-3.106, 8.061, -5.827], [0.0, 0.013, -5.829], [-6.212, 8.063, -5.826], [-4.659, 2.501, -4.931], [-1.553, 5.576, -4.931], [-1.553, 2.501, -4.931], [1.553, 5.576, -4.931], [-4.659, 7.475, -4.931], [-4.659, 5.576, -4.931], [1.553, 2.501, -4.931], [-7.765, 5.576, -4.931], [-1.553, 4.988, -3.138], [-1.553, 3.089, -3.138], [1.553, 4.988, -3.138], [1.553, 3.089, -3.138], [-4.659, 4.988, -3.138], [-4.659, 3.089, -3.138], [-7.765, 4.988, -3.138], [-4.659, 8.062, -3.138], [-3.106, 2.501, -2.242], [0.0, 5.576, -2.242], [0.0, 2.501, -2.242], [0.0, 0.602, -2.242], [-3.106, 7.475, -2.242], [-3.106, 5.576, -2.242], [-6.212, 7.475, -2.242], [-6.212, 5.576, -2.242], [0.0, 4.988, -0.448], [0.0, 3.089, -0.448], [0.0, 0.014, -0.448], [-6.212, 8.062, -0.448], [-3.106, 4.988, -0.448], [-3.106, 3.089, -0.448], [-6.212, 4.988, -0.448], [-3.106, 8.062, -0.448], [-1.553, 2.501, 0.448], [1.553, 5.576, 0.448], [1.553, 2.501, 0.448], [-7.765, 5.576, 0.448], [-4.659, 2.501, 0.448], [-1.553, 5.576, 0.448], [-4.659, 7.475, 0.448], [-4.659, 5.576, 0.448], [1.553, 4.988, 2.242], [1.553, 3.089, 2.242], [-7.765, 4.988, 2.242], [-4.659, 8.062, 2.242], [-1.553, 4.988, 2.242], [-1.553, 3.089, 2.242], [-4.659, 4.988, 2.242], [-4.659, 3.089, 2.242], [0.0, 2.501, 3.138], [0.0, 0.602, 3.138], [-6.212, 7.475, 3.138], [-6.212, 5.576, 3.138], [-3.106, 2.501, 3.138], [0.0, 5.576, 3.138], [-3.106, 7.475, 3.138], [-3.106, 5.576, 3.138], [0.0, 0.014, 4.931], [-6.212, 8.062, 4.931], [-6.212, 4.988, 4.931], [-3.106, 8.062, 4.931], [0.0, 4.988, 4.931], [0.0, 3.089, 4.931], [-3.106, 4.988, 4.931], [-3.106, 3.089, 4.931], [1.554, 2.499, 5.827], [-7.764, 5.575, 5.827], [-4.66, 7.473, 5.829], [-4.66, 5.576, 5.826], [-1.554, 2.5, 5.829], [1.552, 5.576, 5.826], [-4.658, 2.499, 5.827], [-1.552, 5.574, 5.827], [1.55, 4.99, 7.625], [-7.762, 4.988, 7.627], [-1.55, 4.988, 7.627], [-4.662, 4.99, 7.625], [1.556, 3.089, 7.624], [-1.556, 3.086, 7.631], [-4.656, 3.089, 7.624], [-4.662, 8.06, 7.631], [-3.101, 7.468, 8.503], [0.005, 2.494, 8.503], [-6.217, 7.463, 8.519], [-0.0, 0.602, 8.503], [-3.112, 2.49, 8.518], [-0.0, 5.571, 8.521], [-3.106, 5.575, 8.503], [-6.212, 5.571, 8.521], [-6.211, 9.99, 10.32], [0.007, 3.097, 10.314], [-0.002, 4.998, 10.355], [-3.105, 5.016, 10.319], [-3.1, 8.071, 10.314], [-6.214, 4.998, 10.355], [-6.22, 8.079, 10.345], [-3.114, 3.105, 10.345], [-4.644, 7.405, 11.101], [-1.538, 2.431, 11.099], [-1.573, 7.405, 11.183], [-7.784, 7.404, 11.183], [1.556, 5.589, 11.202], [-7.77, 5.57, 11.204], [-1.558, 5.57, 11.204], [-4.656, 5.589, 11.202], [-6.218, 9.74, 13.065], [0.017, 5.658, 13.254], [-3.113, 4.767, 13.065], [-6.193, 5.658, 13.253], [0.299, 2.627, 14.866], [-2.811, 7.6, 14.863], [-5.852, 8.948, 16.395], [0.367, 5.584, 17.227], [-5.845, 5.584, 17.246], [-8.962, 7.163, 18.556], [-2.749, 3.977, 16.397], [-5.855, 8.737, 19.93], [0.357, 5.387, 20.906], [-2.735, 7.165, 18.558], [-8.976, 6.982, 22.187], [-2.75, 3.782, 19.943], [-5.876, 5.37, 20.947], [-9.002, 10.124, 24.46], [-2.764, 6.952, 22.194], [-5.858, 8.546, 23.615]]}}, {"contact_face": "(110)", "contact_strains_percent": [4.0, -5.8], "area_angstrom2": 61.8, "formula": "Al72N72Na23", "electron_barrier_eV": 2.26, "hole_barrier_eV": 3.35, "interface_energy_J_per_m2": 1.79, "k_mesh": [4, 4, 1], "largest_force_eV_per_angstrom": 0.085, "relaxation_settled": true, "thickest_mixed_layer_angstrom": 0.0, "contact_atoms": 23, "contact_atoms_over_3.6_angstrom_from_the_semiconductors": 15, "structure_from_the_learned_potential": {"lattice_angstrom": [[-6.212, 0.0, 0.0], [-3.106, -9.947, 0.0], [1.504, -4.282, 38.363]], "species": ["Na", "Na", "Na", "Na", "N", "N", "N", "N", "Al", "Al", "Al", "Al", "N", "N", "N", "N", "Al", "Al", "Al", "Al", "N", "N", "N", "N", "Al", "Al", "Al", "Al", "N", "N", "N", "N", "Al", "Al", "Al", "Al", "Al", "N", "Al", "N", "Al", "N", "Al", "N", "Al", "N", "Al", "N", "Al", "N", "Al", "N", "Al", "N", "Al", "N", "Al", "N", "Al", "N", "Al", "N", "Al", "N", "Al", "N", "Al", "N", "Al", "N", "Al", "N", "Al", "N", "Al", "N", "Al", "N", "Al", "N", "Al", "N", "Al", "N", "Al", "N", "Al", "N", "Al", "N", "Al", "N", "Al", "N", "Al", "N", "Al", "N", "Al", "N", "Al", "N", "Al", "N", "Al", "N", "Al", "N", "Al", "N", "Al", "N", "Al", "N", "Al", "N", "Al", "Al", "Al", "Al", "N", "N", "N", "N", "Al", "Al", "Al", "Al", "N", "N", "N", "N", "Al", "Al", "Al", "Al", "N", "N", "N", "N", "Al", "Al", "Al", "Al", "N", "N", "N", "N", "Na", "Na", "Na", "Na", "Na", "Na", "Na", "Na", "Na", "Na", "Na", "Na", "Na", "Na", "Na", "Na", "Na", "Na", "Na"], "cartesian_positions_angstrom": [[-1.546, -2.193, -13.166], [-4.658, -2.188, -13.166], [-4.648, -7.286, -13.137], [-7.764, -7.289, -13.135], [-6.213, -1.903, -11.241], [-3.107, -1.909, -11.246], [-6.212, -6.886, -11.232], [-3.107, -6.883, -11.24], [-3.107, -0.073, -11.179], [-6.213, -5.056, -11.164], [-6.214, -0.114, -10.983], [-3.108, -5.09, -10.991], [-1.543, -4.38, -10.345], [-4.672, -4.379, -10.345], [-7.754, -9.351, -10.341], [-4.672, -9.351, -10.34], [-1.562, -2.473, -10.339], [-4.65, -2.473, -10.339], [-4.669, -7.447, -10.326], [-7.755, -7.447, -10.326], [-4.66, -1.896, -8.535], [-1.554, -1.896, -8.536], [-4.658, -6.867, -8.529], [-7.767, -6.867, -8.529], [-1.564, -0.005, -8.481], [-4.65, -0.005, -8.481], [-7.756, -4.975, -8.481], [-4.67, -4.975, -8.481], [-3.107, -4.375, -7.638], [-3.107, -9.351, -7.637], [-6.213, -4.371, -7.625], [-6.213, -9.344, -7.624], [-3.107, -2.476, -7.621], [-6.213, -2.472, -7.62], [-3.107, -7.45, -7.618], [-6.213, -7.447, -7.615], [-3.106, -4.962, -5.813], [-3.106, -6.86, -5.84], [-6.212, -4.962, -5.808], [-6.212, -6.858, -5.839], [-3.106, -9.936, -5.813], [-6.212, -1.885, -5.841], [-6.212, -9.937, -5.808], [-3.106, -1.887, -5.842], [-4.659, -7.446, -4.931], [-4.659, -9.345, -4.931], [-7.765, -7.446, -4.931], [-7.765, -9.345, -4.931], [-1.553, -2.472, -4.931], [-1.553, -4.371, -4.931], [-4.659, -2.472, -4.931], [-4.659, -4.371, -4.931], [-1.553, -4.959, -3.138], [-7.765, -6.858, -3.138], [-4.659, -4.959, -3.138], [-4.659, -6.858, -3.138], [-7.765, -9.932, -3.138], [-4.659, -1.885, -3.138], [-4.659, -9.932, -3.138], [-1.553, -1.885, -3.138], [-3.106, -7.446, -2.242], [-3.106, -9.345, -2.242], [-6.212, -7.446, -2.242], [-6.212, -9.345, -2.242], [-6.212, -2.472, -2.242], [-6.212, -4.371, -2.242], [-3.106, -2.472, -2.242], [-3.106, -4.371, -2.242], [-6.212, -4.959, -0.448], [-6.212, -6.858, -0.448], [-3.106, -4.959, -0.448], [-3.106, -6.858, -0.448], [-6.212, -9.932, -0.448], [-3.106, -1.885, -0.448], [-3.106, -9.932, -0.448], [-6.212, -1.885, -0.448], [-7.765, -7.446, 0.448], [-7.765, -9.345, 0.448], [-4.659, -7.446, 0.448], [-4.659, -9.345, 0.448], [-4.659, -2.472, 0.448], [-4.659, -4.371, 0.448], [-1.553, -2.472, 0.448], [-1.553, -4.371, 0.448], [-4.659, -4.959, 2.242], [-4.659, -6.858, 2.242], [-1.553, -4.959, 2.242], [-7.765, -6.858, 2.242], [-4.659, -9.932, 2.242], [-1.553, -1.885, 2.242], [-7.765, -9.932, 2.242], [-4.659, -1.885, 2.242], [-6.212, -7.446, 3.138], [-6.212, -9.345, 3.138], [-3.106, -7.446, 3.138], [-3.106, -9.345, 3.138], [-3.106, -2.472, 3.138], [-3.106, -4.371, 3.138], [-6.212, -2.472, 3.138], [-6.212, -4.371, 3.138], [-3.106, -4.959, 4.931], [-3.106, -6.858, 4.931], [-6.212, -4.959, 4.931], [-6.212, -6.858, 4.931], [-3.106, -9.932, 4.931], [-6.212, -1.885, 4.931], [-6.212, -9.932, 4.931], [-3.106, -1.885, 4.931], [-4.659, -7.449, 5.813], [-4.659, -9.346, 5.841], [-7.764, -7.448, 5.808], [-7.765, -9.343, 5.838], [-1.553, -2.476, 5.811], [-1.553, -4.371, 5.839], [-4.659, -2.477, 5.808], [-4.659, -4.374, 5.842], [-4.658, 0.012, 7.614], [-1.552, 0.009, 7.618], [-7.764, -4.958, 7.618], [-4.658, -4.964, 7.62], [-1.552, -1.892, 7.635], [-7.764, -6.858, 7.624], [-4.657, -1.886, 7.624], [-4.658, -6.864, 7.637], [-6.201, -2.491, 8.481], [-3.113, -2.491, 8.481], [-6.22, -7.463, 8.48], [-3.095, -7.463, 8.48], [-3.106, -9.354, 8.527], [-6.21, -9.354, 8.527], [-6.211, -4.382, 8.533], [-3.106, -4.382, 8.534], [-6.2, 0.014, 10.326], [-3.113, 0.014, 10.326], [-6.202, -4.958, 10.337], [-3.111, -4.958, 10.337], [-6.2, -1.89, 10.34], [-3.114, -1.89, 10.339], [-6.222, -6.863, 10.342], [-3.093, -6.864, 10.343], [-4.658, -2.562, 11.168], [-4.659, -7.572, 10.998], [-1.553, -2.595, 11.001], [-7.764, -7.541, 11.159], [-7.763, -9.37, 11.236], [-4.658, -9.368, 11.24], [-4.658, -4.398, 11.249], [-1.552, -4.39, 11.244], [-9.328, -9.76, 13.141], [-6.213, -4.692, 13.166], [-3.11, -4.696, 13.167], [-6.203, -9.761, 13.141], [-4.658, -2.1, 15.273], [-1.553, -3.535, 16.41], [-4.657, -6.118, 16.426], [-7.759, -7.357, 15.286], [-4.669, -9.884, 16.558], [-4.672, -3.401, 18.708], [-7.78, -5.638, 19.204], [-4.678, -7.875, 19.666], [-7.777, -9.518, 18.471], [-1.574, -1.74, 19.917], [-4.686, -5.152, 21.916], [-7.794, -7.736, 22.02], [-4.688, -9.157, 23.126], [-4.687, -1.386, 21.822], [-1.579, -3.891, 23.046]]}, "structure_relaxed_in_r2scan": {"lattice_angstrom": [[-6.212, 0.0, 0.0], [-3.106, -9.947, 0.0], [1.52, -4.39, 38.203]], "species": ["Na", "Na", "Na", "Na", "N", "N", "N", "N", "Al", "Al", "Al", "Al", "N", "N", "N", "N", "Al", "Al", "Al", "Al", "N", "N", "N", "N", "Al", "Al", "Al", "Al", "N", "N", "N", "N", "Al", "Al", "Al", "Al", "Al", "N", "Al", "N", "Al", "N", "Al", "N", "Al", "N", "Al", "N", "Al", "N", "Al", "N", "Al", "N", "Al", "N", "Al", "N", "Al", "N", "Al", "N", "Al", "N", "Al", "N", "Al", "N", "Al", "N", "Al", "N", "Al", "N", "Al", "N", "Al", "N", "Al", "N", "Al", "N", "Al", "N", "Al", "N", "Al", "N", "Al", "N", "Al", "N", "Al", "N", "Al", "N", "Al", "N", "Al", "N", "Al", "N", "Al", "N", "Al", "N", "Al", "N", "Al", "N", "Al", "N", "Al", "N", "Al", "N", "Al", "Al", "Al", "Al", "N", "N", "N", "N", "Al", "Al", "Al", "Al", "N", "N", "N", "N", "Al", "Al", "Al", "Al", "N", "N", "N", "N", "Al", "Al", "Al", "Al", "N", "N", "N", "N", "Na", "Na", "Na", "Na", "Na", "Na", "Na", "Na", "Na", "Na", "Na", "Na", "Na", "Na", "Na", "Na", "Na", "Na", "Na"], "cartesian_positions_angstrom": [[-1.546, -2.172, -13.177], [-4.662, -2.169, -13.178], [-4.648, -7.242, -13.145], [-7.77, -7.24, -13.146], [-6.212, -1.869, -11.206], [-3.106, -1.885, -11.216], [-6.212, -6.86, -11.196], [-3.106, -6.856, -11.208], [-3.103, -0.041, -11.208], [-6.212, -5.02, -11.222], [-6.214, -0.061, -11.072], [-3.106, -5.042, -11.078], [-1.546, -4.361, -10.334], [-4.666, -4.362, -10.336], [-7.758, -9.333, -10.33], [-4.666, -9.332, -10.324], [-1.559, -2.457, -10.343], [-4.653, -2.456, -10.344], [-4.668, -7.428, -10.329], [-7.756, -7.428, -10.33], [-4.658, -1.89, -8.516], [-1.553, -1.89, -8.516], [-4.658, -6.86, -8.509], [-7.766, -6.861, -8.509], [-1.56, 0.002, -8.51], [-4.651, 0.002, -8.512], [-7.757, -4.969, -8.514], [-4.667, -4.968, -8.515], [-3.106, -4.376, -7.633], [-3.105, -9.35, -7.631], [-6.212, -4.372, -7.624], [-6.212, -9.346, -7.622], [-3.106, -2.476, -7.629], [-6.212, -2.471, -7.628], [-3.106, -7.448, -7.625], [-6.212, -7.446, -7.624], [-3.106, -4.962, -5.831], [-3.106, -6.859, -5.827], [-6.212, -4.961, -5.827], [-6.212, -6.858, -5.826], [-3.106, -9.935, -5.83], [-6.212, -1.885, -5.828], [-6.212, -9.936, -5.826], [-3.106, -1.886, -5.829], [-4.659, -7.446, -4.931], [-4.659, -9.345, -4.931], [-7.765, -7.446, -4.931], [-7.765, -9.345, -4.931], [-1.553, -2.472, -4.931], [-1.553, -4.371, -4.931], [-4.659, -2.472, -4.931], [-4.659, -4.371, -4.931], [-1.553, -4.959, -3.138], [-7.765, -6.858, -3.138], [-4.659, -4.959, -3.138], [-4.659, -6.858, -3.138], [-7.765, -9.932, -3.138], [-4.659, -1.885, -3.138], [-4.659, -9.932, -3.138], [-1.553, -1.885, -3.138], [-3.106, -7.446, -2.242], [-3.106, -9.345, -2.242], [-6.212, -7.446, -2.242], [-6.212, -9.345, -2.242], [-6.212, -2.472, -2.242], [-6.212, -4.371, -2.242], [-3.106, -2.472, -2.242], [-3.106, -4.371, -2.242], [-6.212, -4.959, -0.448], [-6.212, -6.858, -0.448], [-3.106, -4.959, -0.448], [-3.106, -6.858, -0.448], [-6.212, -9.932, -0.448], [-3.106, -1.885, -0.448], [-3.106, -9.932, -0.448], [-6.212, -1.885, -0.448], [-7.765, -7.446, 0.448], [-7.765, -9.345, 0.448], [-4.659, -7.446, 0.448], [-4.659, -9.345, 0.448], [-4.659, -2.472, 0.448], [-4.659, -4.371, 0.448], [-1.553, -2.472, 0.448], [-1.553, -4.371, 0.448], [-4.659, -4.959, 2.242], [-4.659, -6.858, 2.242], [-1.553, -4.959, 2.242], [-7.765, -6.858, 2.242], [-4.659, -9.932, 2.242], [-1.553, -1.885, 2.242], [-7.765, -9.932, 2.242], [-4.659, -1.885, 2.242], [-6.212, -7.446, 3.138], [-6.212, -9.345, 3.138], [-3.106, -7.446, 3.138], [-3.106, -9.345, 3.138], [-3.106, -2.472, 3.138], [-3.106, -4.371, 3.138], [-6.212, -2.472, 3.138], [-6.212, -4.371, 3.138], [-3.106, -4.959, 4.931], [-3.106, -6.858, 4.931], [-6.212, -4.959, 4.931], [-6.212, -6.858, 4.931], [-3.106, -9.932, 4.931], [-6.212, -1.885, 4.931], [-6.212, -9.932, 4.931], [-3.106, -1.885, 4.931], [-4.659, -7.448, 5.83], [-4.659, -9.346, 5.828], [-7.765, -7.448, 5.827], [-7.765, -9.345, 5.828], [-1.553, -2.474, 5.831], [-1.553, -4.372, 5.829], [-4.659, -2.475, 5.827], [-4.659, -4.373, 5.83], [-4.659, 0.016, 7.626], [-1.553, 0.014, 7.627], [-7.765, -4.956, 7.629], [-4.659, -4.96, 7.63], [-1.553, -1.888, 7.633], [-7.764, -6.857, 7.624], [-4.659, -1.884, 7.625], [-4.66, -6.861, 7.632], [-6.204, -2.482, 8.516], [-3.114, -2.482, 8.515], [-6.219, -7.454, 8.514], [-3.099, -7.455, 8.512], [-3.107, -9.347, 8.513], [-6.211, -9.346, 8.513], [-6.212, -4.374, 8.519], [-3.106, -4.374, 8.518], [-6.204, 0.032, 10.336], [-3.114, 0.033, 10.336], [-6.205, -4.939, 10.345], [-3.113, -4.938, 10.344], [-6.204, -1.872, 10.334], [-3.114, -1.871, 10.332], [-6.218, -6.844, 10.334], [-3.101, -6.843, 10.329], [-4.658, -2.526, 11.224], [-4.657, -7.521, 11.083], [-1.554, -2.549, 11.078], [-7.768, -7.502, 11.2], [-7.765, -9.336, 11.2], [-4.659, -9.337, 11.212], [-4.659, -4.372, 11.22], [-1.553, -4.358, 11.212], [-9.327, -9.681, 13.161], [-6.216, -4.696, 13.188], [-3.107, -4.7, 13.187], [-6.206, -9.689, 13.16], [-4.658, -2.066, 15.276], [-1.552, -3.517, 16.384], [-4.665, -6.088, 16.404], [-7.762, -7.339, 15.339], [-4.673, -9.878, 16.526], [-4.667, -3.4, 18.665], [-7.778, -5.643, 19.153], [-4.678, -7.883, 19.624], [-7.78, -9.534, 18.392], [-1.567, -1.713, 19.881], [-4.674, -5.187, 21.858], [-7.791, -7.779, 21.91], [-4.685, -9.219, 23.026], [-4.674, -1.402, 21.739], [-1.574, -3.938, 22.876]]}}], "notes_on_the_results": {"notes": ["in cell 1 the thin contact has sheared, changed its structure or lost its order, as most atoms in its middle have left its crystal's sites, and the interface energy includes what that gained"]}, "run_times": ["structure search with the learned potential PET-MAD, 2 runs (167 to 172 atoms): 703 to 923 s each on 16 vCPUs (AMD EPYC).", "r²SCAN relaxation in our DFT code, 2 runs (167 to 172 atoms): 76 to 120 s each on 16 vCPUs (AMD EPYC).", "r²SCAN single point in our DFT code (172 atoms): 733 s on 16 vCPUs (Intel Xeon).", "r²SCAN single point in our DFT code (167 atoms): 251 s on 16 vCPUs (Intel Xeon)."]}